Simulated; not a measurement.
{"material": "amorphous Ti₀.₆P₀.₄O₂.₂ on GaN", "family": "amorphous insulators on GaN and silicon carbide", "design": {"channel": "GaN", "host": "Ti", "guest": "P", "share": 0.4, "nitrogen": 0}, "what": "one periodic stack of amorphous Ti₀.₆P₀.₄O₂.₂ and GaN(0001), with two interfaces", "formula": "Ga120Ti21H18N120O86P14", "method": "Quenched from the melt with the learned potential PET-MAD, and partly relaxed in r²SCAN with the channel's inner planes held. The barriers use this stack's line-up, HSE06 edges for the channel, and dielectric-dependent PBE0 edges for the vibrating glass. The channel is two mirrored halves, whose backs are capped with hydrogen and face each other across a gap.", "check_against_measurements": {"summary": "Barriers for holes were compared with 18 photoemission values from three groups, mostly of simple oxides on GaN. A change of insulator within one group's values was 0.63 eV off, against 1.03 eV for predicting no change, but among the metal oxides alone it was hardly better than predicting no change. Barriers for electrons failed the same check (1.6 eV off, no better than no change), and oxynitrides, the interface's own dipole and the other properties are unchecked.", "properties": {"barrier for holes": {"bar": "missed, with an error in a change of 0.63 eV, where 0.5 was allowed and predicting no change gives 1.03", "least_change_taken_as_resolved": "0.65 eV"}}, "failed": {"barrier for electrons": "an error in a change of 1.63 eV, against a bar of 0.50 and 1.60 for predicting no change"}}, "known_limit": "Against 12 measured cases on GaN and SiC, ten of this method's conduction edges were within about 0.8 eV, as often high as low. MgO's was about 3 eV too low, and that of an oxide of Al and Ti 1.5 eV too high. So a change in the barrier for electrons between insulators was no better than predicting none.", "caveats": ["By our own rule, a cell is partly crystallised if its cations' strongest Bragg peak is over half a perfect crystal's. Glassy ones have 0.15 to 0.4 of it, and some lie between.", "The hybrid's gaps of these glasses can miss those of real films by about 2 eV either way. Silica's is 9.9 eV against a measured 8.9 (Afanas'ev and Stesmans, 2000), and MgO's barriers on GaN are 2.3 eV for holes and 0.1 for electrons, against a measured 1.2 and 2.8 (Supardan and colleagues, 2019)."], "against_photoemission": "This very pair wasn't compared. In the check's TiO₂ on GaN, the insulator's conduction edge over the channel's valence edge is 0.53 eV above one group's measured value, and the barrier for holes is 0.34 eV above one group's measured value. This design may miss by another amount.", "quench_ps": 13.8, "partly_crystallised": false, "strongest_bragg_peak_of_the_cations": 0.219, "barriers_ev": {"electrons": 1.217, "holes": 1.547}, "r2scan_gap_at_one_k_point_ev": 2.273, "largest_force_left_ev_angstrom": 0.132, "structure_from_learned_potential": {"lattice_angstrom": [[9.567, 5.524, 0.0], [-9.567, 5.524, 0.0], [0.0, 0.0, 46.507]], "sites_fractional": [["Ga", 0.9942, 0.4998, 0.6041], ["Ga", 0.1621, 0.8345, 0.603], ["Ga", 0.9996, 0.0079, 0.6068], ["Ga", 0.1634, 0.3311, 0.6056], ["Ga", 0.332, 0.6653, 0.601], ["Ga", 0.3363, 0.1723, 0.6033], ["Ga", 0.5011, 0.5046, 0.5989], ["Ga", 0.665, 0.8325, 0.6012], ["Ga", 0.4986, 0.0026, 0.6021], ["Ga", 0.666, 0.3353, 0.6005], ["Ga", 0.8347, 0.6703, 0.6018], ["Ga", 0.839, 0.1711, 0.6079], ["N", 0.1623, 0.6667, 0.5902], ["N", 0.3292, 0.0031, 0.5898], ["N", 0.1685, 0.1682, 0.5909], ["N", 0.3296, 0.4987, 0.5882], ["N", 0.5, 0.8351, 0.5887], ["N", 0.499, 0.3339, 0.5883], ["N", 0.6689, 0.6691, 0.588], ["N", 0.8319, 0.0029, 0.5911], ["N", 0.6676, 0.1665, 0.5895], ["N", 0.8332, 0.5039, 0.5883], ["N", 0.9994, 0.8406, 0.5891], ["N", 0.0009, 0.336, 0.5909], ["Ga", 0.1651, 0.6662, 0.5477], ["Ga", 0.3324, 0.0005, 0.5475], ["Ga", 0.1665, 0.1666, 0.5484], ["Ga", 0.3316, 0.4991, 0.5469], ["Ga", 0.5003, 0.8338, 0.547], ["Ga", 0.4996, 0.3324, 0.5466], ["Ga", 0.6678, 0.6673, 0.5465], ["Ga", 0.8343, 0.0017, 0.5485], ["Ga", 0.6677, 0.1661, 0.5478], ["Ga", 0.8341, 0.5009, 0.547], ["Ga", 0.0002, 0.8352, 0.5477], ["Ga", 1.0, 0.3332, 0.5486], ["N", 0.0, 0.5, 0.5337], ["N", 0.1667, 0.8333, 0.5337], ["N", 0.0, 0.0, 0.5337], ["N", 0.1667, 0.3333, 0.5337], ["N", 0.3333, 0.6667, 0.5337], ["N", 0.3333, 0.1667, 0.5337], ["N", 0.5, 0.5, 0.5337], ["N", 0.6667, 0.8333, 0.5337], ["N", 0.5, 0.0, 0.5337], ["N", 0.6667, 0.3333, 0.5337], ["N", 0.8333, 0.6667, 0.5337], ["N", 0.8333, 0.1667, 0.5337], ["Ga", 0.0, 0.5, 0.4916], ["Ga", 0.1667, 0.8333, 0.4916], ["Ga", 0.0, 0.0, 0.4916], ["Ga", 0.1667, 0.3333, 0.4916], ["Ga", 0.3333, 0.6667, 0.4916], ["Ga", 0.3333, 0.1667, 0.4916], ["Ga", 0.5, 0.5, 0.4916], ["Ga", 0.6667, 0.8333, 0.4916], ["Ga", 0.5, 0.0, 0.4916], ["Ga", 0.6667, 0.3333, 0.4916], ["Ga", 0.8333, 0.6667, 0.4916], ["Ga", 0.8333, 0.1667, 0.4916], ["N", 0.1667, 0.6667, 0.4778], ["N", 0.3333, 1.0, 0.4778], ["N", 0.1667, 0.1667, 0.4778], ["N", 0.3333, 0.5, 0.4778], ["N", 0.5, 0.8333, 0.4778], ["N", 0.5, 0.3333, 0.4778], ["N", 0.6667, 0.6667, 0.4778], ["N", 0.8333, 1.0, 0.4778], ["N", 0.6667, 0.1667, 0.4778], ["N", 0.8333, 0.5, 0.4778], ["N", 0.0, 0.8333, 0.4778], ["N", 1.0, 0.3333, 0.4778], ["Ga", 0.1667, 0.6667, 0.4358], ["Ga", 0.3333, 1.0, 0.4358], ["Ga", 0.1667, 0.1667, 0.4358], ["Ga", 0.3333, 0.5, 0.4358], ["Ga", 0.5, 0.8333, 0.4358], ["Ga", 0.5, 0.3333, 0.4358], ["Ga", 0.6667, 0.6667, 0.4358], ["Ga", 0.8333, 1.0, 0.4358], ["Ga", 0.6667, 0.1667, 0.4358], ["Ga", 0.8333, 0.5, 0.4358], ["Ga", 0.0, 0.8333, 0.4358], ["Ga", 1.0, 0.3333, 0.4358], ["N", 0.0, 0.5, 0.422], ["N", 0.1667, 0.8333, 0.422], ["N", 0.0, 0.0, 0.422], ["N", 0.1667, 0.3333, 0.422], ["N", 0.3333, 0.6667, 0.422], ["N", 0.3333, 0.1667, 0.422], ["N", 0.5, 0.5, 0.422], ["N", 0.6667, 0.8333, 0.422], ["N", 0.5, 0.0, 0.422], ["N", 0.6667, 0.3333, 0.422], ["N", 0.8333, 0.6667, 0.422], ["N", 0.8333, 0.1667, 0.422], ["Ga", 0.0, 0.5, 0.3799], ["Ga", 0.1667, 0.8333, 0.3799], ["Ga", 0.0, 0.0, 0.3799], ["Ga", 0.1667, 0.3333, 0.3799], ["Ga", 0.3333, 0.6667, 0.3799], ["Ga", 0.3333, 0.1667, 0.3799], ["Ga", 0.5, 0.5, 0.3799], ["Ga", 0.6667, 0.8333, 0.3799], ["Ga", 0.5, 0.0, 0.3799], ["Ga", 0.6667, 0.3333, 0.3799], ["Ga", 0.8333, 0.6667, 0.3799], ["Ga", 0.8333, 0.1667, 0.3799], ["N", 0.1667, 0.6667, 0.3662], ["N", 0.3333, 1.0, 0.3662], ["N", 0.1667, 0.1667, 0.3662], ["N", 0.3333, 0.5, 0.3662], ["N", 0.5, 0.8333, 0.3662], ["N", 0.5, 0.3333, 0.3662], ["N", 0.6667, 0.6667, 0.3662], ["N", 0.8333, 1.0, 0.3662], ["N", 0.6667, 0.1667, 0.3662], ["N", 0.8333, 0.5, 0.3662], ["N", 0.0, 0.8333, 0.3662], ["N", 1.0, 0.3333, 0.3662], ["H", 0.3333, 1.0, 0.3442], ["H", 0.1667, 0.1667, 0.3442], ["H", 0.3333, 0.5, 0.3442], ["H", 0.5, 0.8333, 0.3442], ["H", 0.6667, 0.6667, 0.3442], ["H", 0.6667, 0.1667, 0.3442], ["H", 0.8333, 0.5, 0.3442], ["H", 0.0, 0.8333, 0.3442], ["H", 1.0, 0.3333, 0.3442], ["Ga", 0.9979, 0.4952, 0.0005], ["Ga", 0.1677, 0.8318, 0.0016], ["Ga", 0.0037, 0.001, 0.0011], ["Ga", 0.1649, 0.328, 0.0022], ["Ga", 0.3233, 0.6529, 0.9972], ["Ga", 0.3358, 0.1687, 0.0029], ["Ga", 0.4977, 0.4981, 0.999], ["Ga", 0.6648, 0.834, 0.9993], ["Ga", 0.4992, 0.9988, 0.9987], ["Ga", 0.6711, 0.3406, 0.9996], ["Ga", 0.8384, 0.6681, 0.9991], ["Ga", 0.8324, 0.1663, 0.0015], ["N", 0.1652, 0.6635, 0.0135], ["N", 0.3363, 0.0, 0.0135], ["N", 0.1677, 0.1641, 0.0158], ["N", 0.3331, 0.4961, 0.0142], ["N", 0.4919, 0.8268, 0.0118], ["N", 0.5035, 0.3368, 0.014], ["N", 0.6674, 0.6671, 0.0117], ["N", 0.8338, 0.9979, 0.0136], ["N", 0.6628, 0.168, 0.0132], ["N", 0.8372, 0.5033, 0.0145], ["N", 0.0012, 0.8333, 0.0144], ["N", 0.9981, 0.3292, 0.0152], ["Ga", 0.1668, 0.6657, 0.0555], ["Ga", 0.3343, 0.9999, 0.056], ["Ga", 0.1664, 0.1663, 0.0569], ["Ga", 0.3339, 0.5001, 0.0558], ["Ga", 0.4981, 0.8319, 0.0548], ["Ga", 0.5013, 0.3349, 0.0559], ["Ga", 0.667, 0.6668, 0.0548], ["Ga", 0.8336, 0.9995, 0.0558], ["Ga", 0.6657, 0.1671, 0.0555], ["Ga", 0.8343, 0.5008, 0.0559], ["Ga", 0.9998, 0.833, 0.056], ["Ga", 0.9997, 0.3329, 0.0565], ["N", 0.0, 0.5, 0.0696], ["N", 0.1667, 0.8333, 0.0696], ["N", 0.0, 0.0, 0.0696], ["N", 0.1667, 0.3333, 0.0696], ["N", 0.3333, 0.6667, 0.0696], ["N", 0.3333, 0.1667, 0.0696], ["N", 0.5, 0.5, 0.0696], ["N", 0.6667, 0.8333, 0.0696], ["N", 0.5, 0.0, 0.0696], ["N", 0.6667, 0.3333, 0.0696], ["N", 0.8333, 0.6667, 0.0696], ["N", 0.8333, 0.1667, 0.0696], ["Ga", 0.0, 0.5, 0.1117], ["Ga", 0.1667, 0.8333, 0.1117], ["Ga", 0.0, 0.0, 0.1117], ["Ga", 0.1667, 0.3333, 0.1117], ["Ga", 0.3333, 0.6667, 0.1117], ["Ga", 0.3333, 0.1667, 0.1117], ["Ga", 0.5, 0.5, 0.1117], ["Ga", 0.6667, 0.8333, 0.1117], ["Ga", 0.5, 0.0, 0.1117], ["Ga", 0.6667, 0.3333, 0.1117], ["Ga", 0.8333, 0.6667, 0.1117], ["Ga", 0.8333, 0.1667, 0.1117], ["N", 0.1667, 0.6667, 0.1255], ["N", 0.3333, 1.0, 0.1255], ["N", 0.1667, 0.1667, 0.1255], ["N", 0.3333, 0.5, 0.1255], ["N", 0.5, 0.8333, 0.1255], ["N", 0.5, 0.3333, 0.1255], ["N", 0.6667, 0.6667, 0.1255], ["N", 0.8333, 1.0, 0.1255], ["N", 0.6667, 0.1667, 0.1255], ["N", 0.8333, 0.5, 0.1255], ["N", 0.0, 0.8333, 0.1255], ["N", 1.0, 0.3333, 0.1255], ["Ga", 0.1667, 0.6667, 0.1675], ["Ga", 0.3333, 1.0, 0.1675], ["Ga", 0.1667, 0.1667, 0.1675], ["Ga", 0.3333, 0.5, 0.1675], ["Ga", 0.5, 0.8333, 0.1675], ["Ga", 0.5, 0.3333, 0.1675], ["Ga", 0.6667, 0.6667, 0.1675], ["Ga", 0.8333, 1.0, 0.1675], ["Ga", 0.6667, 0.1667, 0.1675], ["Ga", 0.8333, 0.5, 0.1675], ["Ga", 0.0, 0.8333, 0.1675], ["Ga", 1.0, 0.3333, 0.1675], ["N", 0.0, 0.5, 0.1813], ["N", 0.1667, 0.8333, 0.1813], ["N", 0.0, 0.0, 0.1813], ["N", 0.1667, 0.3333, 0.1813], ["N", 0.3333, 0.6667, 0.1813], ["N", 0.3333, 0.1667, 0.1813], ["N", 0.5, 0.5, 0.1813], ["N", 0.6667, 0.8333, 0.1813], ["N", 0.5, 0.0, 0.1813], ["N", 0.6667, 0.3333, 0.1813], ["N", 0.8333, 0.6667, 0.1813], ["N", 0.8333, 0.1667, 0.1813], ["Ga", 0.0, 0.5, 0.2234], ["Ga", 0.1667, 0.8333, 0.2234], ["Ga", 0.0, 0.0, 0.2234], ["Ga", 0.1667, 0.3333, 0.2234], ["Ga", 0.3333, 0.6667, 0.2234], ["Ga", 0.3333, 0.1667, 0.2234], ["Ga", 0.5, 0.5, 0.2234], ["Ga", 0.6667, 0.8333, 0.2234], ["Ga", 0.5, 0.0, 0.2234], ["Ga", 0.6667, 0.3333, 0.2234], ["Ga", 0.8333, 0.6667, 0.2234], ["Ga", 0.8333, 0.1667, 0.2234], ["N", 0.1667, 0.6667, 0.2371], ["N", 0.3333, 1.0, 0.2371], ["N", 0.1667, 0.1667, 0.2371], ["N", 0.3333, 0.5, 0.2371], ["N", 0.5, 0.8333, 0.2371], ["N", 0.5, 0.3333, 0.2371], ["N", 0.6667, 0.6667, 0.2371], ["N", 0.8333, 1.0, 0.2371], ["N", 0.6667, 0.1667, 0.2371], ["N", 0.8333, 0.5, 0.2371], ["N", 0.0, 0.8333, 0.2371], ["N", 1.0, 0.3333, 0.2371], ["H", 0.3333, 1.0, 0.2591], ["H", 0.1667, 0.1667, 0.2591], ["H", 0.3333, 0.5, 0.2591], ["H", 0.5, 0.8333, 0.2591], ["H", 0.6667, 0.6667, 0.2591], ["H", 0.6667, 0.1667, 0.2591], ["H", 0.8333, 0.5, 0.2591], ["H", 0.0, 0.8333, 0.2591], ["H", 1.0, 0.3333, 0.2591], ["O", 0.2581, 0.7838, 0.8339], ["O", 0.7841, 0.3505, 0.6861], ["Ti", 0.8858, 0.1213, 0.8949], ["O", 0.2147, 0.0378, 0.8514], ["O", 0.5455, 0.0816, 0.7739], ["O", 0.5654, 0.8769, 0.6786], ["Ti", 0.865, 0.9624, 0.7746], ["O", 0.9862, 0.1027, 0.8641], ["O", 0.9795, 0.7956, 0.688], ["O", 0.7837, 0.1994, 0.6448], ["Ti", 0.3707, 0.9155, 0.8094], ["O", 0.8274, 0.296, 0.7379], ["O", 0.0309, 0.7303, 0.9123], ["O", 0.5684, 0.4341, 0.918], ["Ti", 0.9999, 0.1115, 0.6736], ["Ti", 0.547, 0.7383, 0.7957], ["P", 0.0533, 0.8311, 0.7857], ["P", 0.6769, 0.8392, 0.6716], ["O", 0.3357, 0.6274, 0.8672], ["O", 0.5062, 0.5005, 0.6387], ["O", 0.6786, 0.3534, 0.6399], ["O", 0.7857, 0.136, 0.9632], ["O", 0.8204, 0.9503, 0.681], ["O", 0.3133, 0.3486, 0.9214], ["O", 0.7963, 0.8023, 0.7326], ["O", 0.1374, 0.8136, 0.7292], ["P", 0.7991, 0.3412, 0.6539], ["O", 0.6954, 0.0481, 0.7262], ["Ti", 0.6255, 0.1631, 0.8576], ["O", 0.3641, 0.2343, 0.6457], ["O", 0.3035, 0.0055, 0.6956], ["O", 0.7718, 0.6862, 0.9083], ["O", 0.8529, 0.4787, 0.9089], ["O", 0.0456, 0.0065, 0.9619], ["Ti", 0.9407, 0.7392, 0.7305], ["O", 0.6711, 0.8006, 0.6404], ["O", 0.3416, 0.1934, 0.9635], ["O", 0.3952, 0.9078, 0.7317], ["O", 0.525, 0.2678, 0.7091], ["O", 0.4264, 0.8142, 0.7861], ["O", 0.6795, 0.921, 0.7774], ["Ti", 0.0118, 0.9909, 0.8405], ["O", 0.033, 0.6103, 0.8678], ["Ti", 0.2353, 0.7114, 0.8692], ["P", 0.3767, 0.3858, 0.6532], ["P", 0.4602, 0.4751, 0.9273], ["O", 0.2093, 0.024, 0.9203], ["O", 0.0142, 0.9207, 0.7645], ["O", 0.1138, 0.5546, 0.9105], ["O", 0.8727, 0.6924, 0.9594], ["Ti", 0.3759, 0.0006, 0.9179], ["O", 0.5493, 0.7456, 0.8326], ["O", 0.5603, 0.5328, 0.8578], ["O", 0.3938, 0.3879, 0.6855], ["Ti", 0.7506, 0.53, 0.9341], ["O", 0.4445, 0.9761, 0.64], ["O", 0.4983, 0.1138, 0.8947], ["O", 0.164, 0.1449, 0.6899], ["P", 0.8156, 0.8206, 0.8922], ["O", 0.6545, 0.8716, 0.9604], ["O", 0.967, 0.6887, 0.7696], ["O", 0.8973, 0.9509, 0.9113], ["O", 0.637, 0.703, 0.6904], ["Ti", 0.3927, 0.8258, 0.6613], ["O", 0.2634, 0.5764, 0.9609], ["P", 0.8472, 0.1715, 0.7294], ["Ti", 0.5517, 0.9435, 0.7536], ["O", 0.943, 0.4598, 0.643], ["O", 0.998, 0.1619, 0.6367], ["O", 0.6981, 0.4076, 0.9625], ["O", 0.2591, 0.7632, 0.6905], ["O", 0.0107, 0.9507, 0.6461], ["O", 0.3445, 0.68, 0.64], ["O", 0.7014, 0.2534, 0.8195], ["Ti", 0.2039, 0.1768, 0.9427], ["O", 0.475, 0.5967, 0.9093], ["O", 0.6472, 0.3785, 0.7628], ["O", 0.5893, 0.5596, 0.7354], ["O", 0.8611, 0.6876, 0.6415], ["O", 0.0081, 0.2621, 0.9146], ["O", 0.1788, 0.8433, 0.9616], ["Ti", 0.7114, 0.368, 0.7229], ["O", 0.4561, 0.5475, 0.7861], ["O", 0.5838, 0.4178, 0.8128], ["O", 0.7114, 0.7114, 0.7863], ["O", 0.3719, 0.3009, 0.8441], ["P", 0.5368, 0.3982, 0.8448], ["O", 0.0029, 0.8312, 0.8156], ["Ti", 0.6042, 0.5335, 0.7769], ["O", 0.5204, 0.0024, 0.9554], ["P", 0.6384, 0.7074, 0.725], ["O", 0.5072, 0.0051, 0.8375], ["O", 0.9169, 0.1305, 0.7535], ["O", 0.315, 0.8454, 0.8972], ["P", 0.2712, 0.8718, 0.7126], ["O", 0.243, 0.3795, 0.643], ["P", 0.9935, 0.8054, 0.6557], ["Ti", 0.5158, 0.6671, 0.8699], ["O", 0.6038, 0.3317, 0.8614], ["O", 0.935, 0.2008, 0.7019], ["O", 0.984, 0.4432, 0.9625], ["P", 0.6674, 0.0075, 0.9481], ["O", 0.8995, 0.9993, 0.8103], ["O", 0.2116, 0.8881, 0.7854], ["O", 0.3957, 0.1373, 0.8107], ["O", 0.1248, 0.8068, 0.6431], ["P", 0.2838, 0.1512, 0.8287], ["Ti", 0.054, 0.8597, 0.9412], ["Ti", 0.3561, 0.193, 0.6893], ["O", 0.5456, 0.7618, 0.7353], ["P", 0.0016, 0.5887, 0.9002], ["O", 0.9038, 0.8332, 0.8655], ["Ti", 0.5902, 0.2452, 0.7932], ["Ti", 0.1144, 0.4364, 0.9424], ["O", 0.1382, 0.2879, 0.9634], ["O", 0.166, 0.147, 0.8119], ["O", 0.8284, 0.5613, 0.7217], ["O", 0.6832, 0.8227, 0.8813], ["O", 0.7758, 0.1714, 0.871], ["O", 0.6941, 0.0236, 0.9165], ["O", 0.4909, 0.519, 0.9592]]}, "structure_after_r2scan": {"lattice_angstrom": [[9.567, 5.524, 0.0], [-9.567, 5.524, 0.0], [0.0, 0.0, 46.507]], "sites_fractional": [["Ga", 0.9942, 0.4988, 0.6042], ["Ga", 0.1621, 0.834, 0.6031], ["Ga", 0.9996, 0.0077, 0.607], ["Ga", 0.1644, 0.3314, 0.6054], ["Ga", 0.3326, 0.6653, 0.6012], ["Ga", 0.3363, 0.1715, 0.6034], ["Ga", 0.5014, 0.5042, 0.5994], ["Ga", 0.6658, 0.8324, 0.6014], ["Ga", 0.4991, 0.0019, 0.6024], ["Ga", 0.6661, 0.3348, 0.6007], ["Ga", 0.8352, 0.6699, 0.6021], ["Ga", 0.8397, 0.1703, 0.6081], ["N", 0.1627, 0.6661, 0.5904], ["N", 0.3296, 0.0025, 0.59], ["N", 0.1685, 0.1678, 0.5909], ["N", 0.3306, 0.4988, 0.5883], ["N", 0.5005, 0.8348, 0.5888], ["N", 0.4993, 0.3338, 0.5884], ["N", 0.6691, 0.6685, 0.5883], ["N", 0.8322, 0.0022, 0.591], ["N", 0.6679, 0.1664, 0.5896], ["N", 0.8335, 0.5035, 0.5884], ["N", 0.9996, 0.8401, 0.5892], ["N", 0.0013, 0.3355, 0.5909], ["Ga", 0.1652, 0.6661, 0.5479], ["Ga", 0.3325, 0.0005, 0.5476], ["Ga", 0.1664, 0.1664, 0.5484], ["Ga", 0.3318, 0.4992, 0.547], ["Ga", 0.5004, 0.8338, 0.5471], ["Ga", 0.4997, 0.3325, 0.5467], ["Ga", 0.6679, 0.6673, 0.5467], ["Ga", 0.8343, 0.0016, 0.5485], ["Ga", 0.6676, 0.1661, 0.548], ["Ga", 0.8341, 0.501, 0.5471], ["Ga", 0.0001, 0.8351, 0.5478], ["Ga", 0.9999, 0.3331, 0.5486], ["N", 0.0, 0.5, 0.5337], ["N", 0.1667, 0.8333, 0.5337], ["N", 0.0, 0.0, 0.5337], ["N", 0.1667, 0.3333, 0.5337], ["N", 0.3333, 0.6667, 0.5337], ["N", 0.3333, 0.1667, 0.5337], ["N", 0.5, 0.5, 0.5337], ["N", 0.6667, 0.8333, 0.5337], ["N", 0.5, 0.0, 0.5337], ["N", 0.6667, 0.3333, 0.5337], ["N", 0.8333, 0.6667, 0.5337], ["N", 0.8333, 0.1667, 0.5337], ["Ga", 0.0, 0.5, 0.4916], ["Ga", 0.1667, 0.8333, 0.4916], ["Ga", 0.0, 0.0, 0.4916], ["Ga", 0.1667, 0.3333, 0.4916], ["Ga", 0.3333, 0.6667, 0.4916], ["Ga", 0.3333, 0.1667, 0.4916], ["Ga", 0.5, 0.5, 0.4916], ["Ga", 0.6667, 0.8333, 0.4916], ["Ga", 0.5, 0.0, 0.4916], ["Ga", 0.6667, 0.3333, 0.4916], ["Ga", 0.8333, 0.6667, 0.4916], ["Ga", 0.8333, 0.1667, 0.4916], ["N", 0.1667, 0.6667, 0.4778], ["N", 0.3333, 1.0, 0.4778], ["N", 0.1667, 0.1667, 0.4778], ["N", 0.3333, 0.5, 0.4778], ["N", 0.5, 0.8333, 0.4778], ["N", 0.5, 0.3333, 0.4778], ["N", 0.6667, 0.6667, 0.4778], ["N", 0.8333, 1.0, 0.4778], ["N", 0.6667, 0.1667, 0.4778], ["N", 0.8333, 0.5, 0.4778], ["N", 0.0, 0.8333, 0.4778], ["N", 1.0, 0.3333, 0.4778], ["Ga", 0.1667, 0.6667, 0.4358], ["Ga", 0.3333, 1.0, 0.4358], ["Ga", 0.1667, 0.1667, 0.4358], ["Ga", 0.3333, 0.5, 0.4358], ["Ga", 0.5, 0.8333, 0.4358], ["Ga", 0.5, 0.3333, 0.4358], ["Ga", 0.6667, 0.6667, 0.4358], ["Ga", 0.8333, 1.0, 0.4358], ["Ga", 0.6667, 0.1667, 0.4358], ["Ga", 0.8333, 0.5, 0.4358], ["Ga", 0.0, 0.8333, 0.4358], ["Ga", 1.0, 0.3333, 0.4358], ["N", 0.0, 0.5, 0.422], ["N", 0.1667, 0.8333, 0.422], ["N", 0.0, 0.0, 0.422], ["N", 0.1667, 0.3333, 0.422], ["N", 0.3333, 0.6667, 0.422], ["N", 0.3333, 0.1667, 0.422], ["N", 0.5, 0.5, 0.422], ["N", 0.6667, 0.8333, 0.422], ["N", 0.5, 0.0, 0.422], ["N", 0.6667, 0.3333, 0.422], ["N", 0.8333, 0.6667, 0.422], ["N", 0.8333, 0.1667, 0.422], ["Ga", 0.0, 0.5, 0.3799], ["Ga", 0.1667, 0.8333, 0.3799], ["Ga", 0.0, 0.0, 0.3799], ["Ga", 0.1667, 0.3333, 0.3799], ["Ga", 0.3333, 0.6667, 0.3799], ["Ga", 0.3333, 0.1667, 0.3799], ["Ga", 0.5, 0.5, 0.3799], ["Ga", 0.6667, 0.8333, 0.3799], ["Ga", 0.5, 0.0, 0.3799], ["Ga", 0.6667, 0.3333, 0.3799], ["Ga", 0.8333, 0.6667, 0.3799], ["Ga", 0.8333, 0.1667, 0.3799], ["N", 0.1667, 0.6667, 0.3662], ["N", 0.3333, 1.0, 0.3662], ["N", 0.1667, 0.1667, 0.3662], ["N", 0.3333, 0.5, 0.3662], ["N", 0.5, 0.8333, 0.3662], ["N", 0.5, 0.3333, 0.3662], ["N", 0.6667, 0.6667, 0.3662], ["N", 0.8333, 1.0, 0.3662], ["N", 0.6667, 0.1667, 0.3662], ["N", 0.8333, 0.5, 0.3662], ["N", 0.0, 0.8333, 0.3662], ["N", 1.0, 0.3333, 0.3662], ["H", 0.3333, 1.0, 0.3442], ["H", 0.1667, 0.1667, 0.3442], ["H", 0.3333, 0.5, 0.3442], ["H", 0.5, 0.8333, 0.3442], ["H", 0.6667, 0.6667, 0.3442], ["H", 0.6667, 0.1667, 0.3442], ["H", 0.8333, 0.5, 0.3442], ["H", 0.0, 0.8333, 0.3442], ["H", 1.0, 0.3333, 0.3442], ["Ga", 0.9988, 0.4947, 0.0006], ["Ga", 0.1686, 0.8309, 0.0021], ["Ga", 0.0046, 0.0002, 0.0008], ["Ga", 0.1658, 0.3274, 0.0017], ["Ga", 0.3239, 0.6525, 0.9973], ["Ga", 0.3369, 0.1689, 0.0032], ["Ga", 0.4985, 0.498, 0.9987], ["Ga", 0.6653, 0.8345, 0.999], ["Ga", 0.4997, 0.999, 0.9986], ["Ga", 0.6719, 0.3409, 0.9995], ["Ga", 0.8395, 0.6678, 0.9992], ["Ga", 0.8328, 0.1661, 0.0014], ["N", 0.1658, 0.6625, 0.0137], ["N", 0.3372, 0.9999, 0.0136], ["N", 0.1682, 0.1636, 0.0157], ["N", 0.3341, 0.4954, 0.0141], ["N", 0.4928, 0.8274, 0.0118], ["N", 0.5047, 0.3375, 0.014], ["N", 0.6682, 0.6675, 0.0114], ["N", 0.8348, 0.9978, 0.0135], ["N", 0.6635, 0.168, 0.0132], ["N", 0.8381, 0.503, 0.0146], ["N", 0.0024, 0.8333, 0.0146], ["N", 0.9992, 0.3285, 0.015], ["Ga", 0.1667, 0.6654, 0.0556], ["Ga", 0.3345, 0.9999, 0.056], ["Ga", 0.1663, 0.1664, 0.0568], ["Ga", 0.3338, 0.4998, 0.0556], ["Ga", 0.4981, 0.8319, 0.0547], ["Ga", 0.5016, 0.3352, 0.0559], ["Ga", 0.667, 0.6668, 0.0547], ["Ga", 0.8338, 0.9995, 0.0556], ["Ga", 0.6656, 0.1672, 0.0554], ["Ga", 0.8343, 0.5008, 0.0559], ["Ga", 0.9998, 0.8331, 0.056], ["Ga", 0.9999, 0.3328, 0.0563], ["N", 0.0, 0.5, 0.0696], ["N", 0.1667, 0.8333, 0.0696], ["N", 0.0, 0.0, 0.0696], ["N", 0.1667, 0.3333, 0.0696], ["N", 0.3333, 0.6667, 0.0696], ["N", 0.3333, 0.1667, 0.0696], ["N", 0.5, 0.5, 0.0696], ["N", 0.6667, 0.8333, 0.0696], ["N", 0.5, 0.0, 0.0696], ["N", 0.6667, 0.3333, 0.0696], ["N", 0.8333, 0.6667, 0.0696], ["N", 0.8333, 0.1667, 0.0696], ["Ga", 0.0, 0.5, 0.1117], ["Ga", 0.1667, 0.8333, 0.1117], ["Ga", 0.0, 0.0, 0.1117], ["Ga", 0.1667, 0.3333, 0.1117], ["Ga", 0.3333, 0.6667, 0.1117], ["Ga", 0.3333, 0.1667, 0.1117], ["Ga", 0.5, 0.5, 0.1117], ["Ga", 0.6667, 0.8333, 0.1117], ["Ga", 0.5, 0.0, 0.1117], ["Ga", 0.6667, 0.3333, 0.1117], ["Ga", 0.8333, 0.6667, 0.1117], ["Ga", 0.8333, 0.1667, 0.1117], ["N", 0.1667, 0.6667, 0.1255], ["N", 0.3333, 1.0, 0.1255], ["N", 0.1667, 0.1667, 0.1255], ["N", 0.3333, 0.5, 0.1255], ["N", 0.5, 0.8333, 0.1255], ["N", 0.5, 0.3333, 0.1255], ["N", 0.6667, 0.6667, 0.1255], ["N", 0.8333, 1.0, 0.1255], ["N", 0.6667, 0.1667, 0.1255], ["N", 0.8333, 0.5, 0.1255], ["N", 0.0, 0.8333, 0.1255], ["N", 1.0, 0.3333, 0.1255], ["Ga", 0.1667, 0.6667, 0.1675], ["Ga", 0.3333, 1.0, 0.1675], ["Ga", 0.1667, 0.1667, 0.1675], ["Ga", 0.3333, 0.5, 0.1675], ["Ga", 0.5, 0.8333, 0.1675], ["Ga", 0.5, 0.3333, 0.1675], ["Ga", 0.6667, 0.6667, 0.1675], ["Ga", 0.8333, 1.0, 0.1675], ["Ga", 0.6667, 0.1667, 0.1675], ["Ga", 0.8333, 0.5, 0.1675], ["Ga", 0.0, 0.8333, 0.1675], ["Ga", 1.0, 0.3333, 0.1675], ["N", 0.0, 0.5, 0.1813], ["N", 0.1667, 0.8333, 0.1813], ["N", 0.0, 0.0, 0.1813], ["N", 0.1667, 0.3333, 0.1813], ["N", 0.3333, 0.6667, 0.1813], ["N", 0.3333, 0.1667, 0.1813], ["N", 0.5, 0.5, 0.1813], ["N", 0.6667, 0.8333, 0.1813], ["N", 0.5, 0.0, 0.1813], ["N", 0.6667, 0.3333, 0.1813], ["N", 0.8333, 0.6667, 0.1813], ["N", 0.8333, 0.1667, 0.1813], ["Ga", 0.0, 0.5, 0.2234], ["Ga", 0.1667, 0.8333, 0.2234], ["Ga", 0.0, 0.0, 0.2234], ["Ga", 0.1667, 0.3333, 0.2234], ["Ga", 0.3333, 0.6667, 0.2234], ["Ga", 0.3333, 0.1667, 0.2234], ["Ga", 0.5, 0.5, 0.2234], ["Ga", 0.6667, 0.8333, 0.2234], ["Ga", 0.5, 0.0, 0.2234], ["Ga", 0.6667, 0.3333, 0.2234], ["Ga", 0.8333, 0.6667, 0.2234], ["Ga", 0.8333, 0.1667, 0.2234], ["N", 0.1667, 0.6667, 0.2371], ["N", 0.3333, 1.0, 0.2371], ["N", 0.1667, 0.1667, 0.2371], ["N", 0.3333, 0.5, 0.2371], ["N", 0.5, 0.8333, 0.2371], ["N", 0.5, 0.3333, 0.2371], ["N", 0.6667, 0.6667, 0.2371], ["N", 0.8333, 1.0, 0.2371], ["N", 0.6667, 0.1667, 0.2371], ["N", 0.8333, 0.5, 0.2371], ["N", 0.0, 0.8333, 0.2371], ["N", 1.0, 0.3333, 0.2371], ["H", 0.3333, 1.0, 0.2591], ["H", 0.1667, 0.1667, 0.2591], ["H", 0.3333, 0.5, 0.2591], ["H", 0.5, 0.8333, 0.2591], ["H", 0.6667, 0.6667, 0.2591], ["H", 0.6667, 0.1667, 0.2591], ["H", 0.8333, 0.5, 0.2591], ["H", 0.0, 0.8333, 0.2591], ["H", 1.0, 0.3333, 0.2591], ["O", 0.261, 0.787, 0.8328], ["O", 0.7847, 0.3493, 0.6862], ["Ti", 0.8869, 0.1242, 0.8946], ["O", 0.2122, 0.0362, 0.8536], ["O", 0.537, 0.0675, 0.7756], ["O", 0.5664, 0.8737, 0.6795], ["Ti", 0.8739, 0.9725, 0.7749], ["O", 0.9901, 0.1062, 0.8645], ["O", 0.9825, 0.7943, 0.6881], ["O", 0.7831, 0.1977, 0.6451], ["Ti", 0.38, 0.9177, 0.808], ["O", 0.8266, 0.2958, 0.7381], ["O", 0.0343, 0.7286, 0.9123], ["O", 0.5755, 0.4348, 0.9176], ["Ti", 0.9984, 0.11, 0.6737], ["Ti", 0.5488, 0.7305, 0.7952], ["P", 0.0592, 0.8372, 0.7858], ["P", 0.6786, 0.8375, 0.6721], ["O", 0.3365, 0.6256, 0.8663], ["O", 0.5042, 0.4993, 0.6391], ["O", 0.6781, 0.352, 0.6401], ["O", 0.7863, 0.1366, 0.9631], ["O", 0.8212, 0.9472, 0.6824], ["O", 0.3191, 0.3404, 0.921], ["O", 0.7973, 0.7959, 0.7332], ["O", 0.1421, 0.8148, 0.73], ["P", 0.7989, 0.3397, 0.6539], ["O", 0.698, 0.0474, 0.7273], ["Ti", 0.6288, 0.1616, 0.8562], ["O", 0.3628, 0.2327, 0.6459], ["O", 0.3046, 0.0059, 0.6959], ["O", 0.7762, 0.692, 0.9096], ["O", 0.8564, 0.4784, 0.9086], ["O", 0.0483, 0.0027, 0.9618], ["Ti", 0.9433, 0.7375, 0.7308], ["O", 0.6751, 0.8034, 0.6407], ["O", 0.3433, 0.1901, 0.9639], ["O", 0.3994, 0.9063, 0.7308], ["O", 0.5243, 0.2667, 0.7087], ["O", 0.429, 0.8067, 0.7851], ["O", 0.6844, 0.9142, 0.7771], ["Ti", 0.0128, 0.9918, 0.841], ["O", 0.037, 0.6084, 0.8677], ["Ti", 0.2393, 0.7137, 0.8675], ["P", 0.3744, 0.3834, 0.6533], ["P", 0.4637, 0.4705, 0.9269], ["O", 0.2139, 0.0192, 0.9208], ["O", 0.0201, 0.9278, 0.7651], ["O", 0.1157, 0.5524, 0.911], ["O", 0.8779, 0.6914, 0.9599], ["Ti", 0.3826, 0.0, 0.9166], ["O", 0.5527, 0.7402, 0.8322], ["O", 0.5664, 0.5318, 0.8574], ["O", 0.3898, 0.386, 0.6856], ["Ti", 0.7568, 0.5313, 0.9341], ["O", 0.4462, 0.9729, 0.6403], ["O", 0.5003, 0.112, 0.8927], ["O", 0.1614, 0.1424, 0.6901], ["P", 0.8143, 0.8231, 0.8928], ["O", 0.6549, 0.873, 0.9601], ["O", 0.9717, 0.6943, 0.7699], ["O", 0.8935, 0.9553, 0.9113], ["O", 0.6394, 0.6999, 0.6904], ["Ti", 0.3948, 0.823, 0.6616], ["O", 0.2629, 0.5742, 0.9614], ["P", 0.8488, 0.1728, 0.7296], ["Ti", 0.5513, 0.9343, 0.7535], ["O", 0.9428, 0.4581, 0.6431], ["O", 0.995, 0.1587, 0.637], ["O", 0.7011, 0.4082, 0.9625], ["O", 0.2576, 0.7624, 0.6902], ["O", 0.0107, 0.9498, 0.6464], ["O", 0.3469, 0.6773, 0.6403], ["O", 0.7047, 0.2521, 0.8183], ["Ti", 0.2075, 0.1729, 0.9425], ["O", 0.4729, 0.5891, 0.9088], ["O", 0.6414, 0.3675, 0.7623], ["O", 0.5879, 0.5523, 0.7345], ["O", 0.8621, 0.6867, 0.6418], ["O", 0.0073, 0.2635, 0.9149], ["O", 0.1805, 0.8368, 0.9624], ["Ti", 0.7112, 0.3667, 0.7225], ["O", 0.4495, 0.5396, 0.7854], ["O", 0.5764, 0.4073, 0.8124], ["O", 0.7055, 0.6932, 0.7866], ["O", 0.3754, 0.2962, 0.8463], ["P", 0.5402, 0.3952, 0.8449], ["O", 0.0089, 0.8355, 0.8158], ["Ti", 0.5946, 0.5202, 0.7762], ["O", 0.5207, 0.0038, 0.9552], ["P", 0.6402, 0.7018, 0.725], ["O", 0.5154, 0.9993, 0.8366], ["O", 0.9223, 0.1384, 0.7541], ["O", 0.3181, 0.8423, 0.8968], ["P", 0.2727, 0.8714, 0.7124], ["O", 0.2405, 0.3762, 0.6431], ["P", 0.9948, 0.805, 0.6559], ["Ti", 0.5157, 0.663, 0.8695], ["O", 0.6123, 0.3326, 0.861], ["O", 0.9351, 0.2005, 0.7021], ["O", 0.9833, 0.4418, 0.9627], ["P", 0.6678, 0.009, 0.9479], ["O", 0.9021, 0.0035, 0.8109], ["O", 0.2174, 0.8932, 0.7853], ["O", 0.3978, 0.1307, 0.8135], ["O", 0.1261, 0.8073, 0.6431], ["P", 0.2859, 0.1474, 0.8307], ["Ti", 0.0594, 0.8555, 0.9415], ["Ti", 0.3545, 0.1928, 0.6897], ["O", 0.5477, 0.7563, 0.7356], ["P", 0.006, 0.5872, 0.9], ["O", 0.902, 0.8351, 0.8661], ["Ti", 0.5873, 0.2382, 0.7929], ["Ti", 0.1141, 0.435, 0.9427], ["O", 0.1412, 0.2861, 0.9629], ["O", 0.1726, 0.1472, 0.8131], ["O", 0.8309, 0.5593, 0.7228], ["O", 0.6788, 0.8199, 0.882], ["O", 0.7797, 0.1742, 0.8704], ["O", 0.6919, 0.0261, 0.9162], ["O", 0.4917, 0.5142, 0.9588]]}, "definitions": "The barrier for holes is the channel's valence edge less the insulator's, and that for electrons is the insulator's conduction edge less the channel's. By our own rule, the glass's valence edge passes over one filled level for every 20 anions, which in oxides usually puts it 0.2 to 0.7 eV under the highest, and with nitrogen can put it further. Its conduction edge passes over up to as many empty levels that are spread over fewer than ten atoms.", "run_times": ["r²SCAN and HSE06 on the channel's crystal (4 atoms): 11 s on 16 vCPUs (Intel Xeon).", "melt, quench and vibrations of the glass with PET-MAD, 6 runs (112 atoms): 2,794 to 4,199 s each on 4 vCPUs (AMD EPYC).", "r²SCAN relaxation of the glass in the DFT code, 6 runs (112 atoms): 216 to 617 s each on 16 vCPUs (AMD EPYC, Intel Xeon).", "levels of the glass in the DFT code, once with HSE06 and twice with dielectric-dependent PBE0, 6 runs (112 atoms): 343 to 1,052 s each on 16 vCPUs (AMD EPYC, Intel Xeon).", "melt and quench of the insulator on the channel with PET-MAD, 10 runs (289 atoms): 825 to 2,296 s each on 16 vCPUs (AMD EPYC, Intel Xeon).", "r²SCAN relaxation of the stack in the DFT code, 10 runs (379 atoms): 388 to 949 s each on 16 vCPUs (AMD EPYC, Intel Xeon)."]}